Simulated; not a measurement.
{"formula": "AgPdTi2F11", "space_group": "C2/m", "property": "phonon spectrum", "method": {"name": "harmonic phonons by finite displacements in r²SCAN", "program": "Our DFT code for the forces and phonopy 4.13 for the interpolation, with our own scripts for the force constants and sums", "known_error": "In our tests of r²SCAN, 11 of 136 crystals with a measured structure had an imaginary mode, and in 7 crystals whose lowest mode was at 20i to 73i cm⁻¹, VASP's lay within 9 cm⁻¹ of it."}, "notes": ["The force constants are from frozen waves at 8 distinct wavevectors, on a superlattice that is at least 11 Å across.", "Its magnetic state has less symmetry than its space group, as has any distortion that comes with it, which can split modes, and where it makes two kinds of one named point, the softer is listed.", "The LO–TO splitting is from Born charges and ε∞ found by perturbation theory in our DFT code with PBEsol+U, on the crystal as relaxed in PBEsol+U, with a U of 3.5 eV on Pd, so the longitudinal modes and the highest frequency are less sure than the rest.", "The optical frequencies at Γ are without the shift of the longitudinal modes.", "The zone's boundary is listed only where a wave doubles the cell.", "The dispersion's lines are in the reciprocal axes of the conventional cell, and run from Γ up to the wave that doubles the primitive cell. A point with * is interpolated, which is least sure for the lowest branches, and can make a real mode imaginary. At ζ = 0 the longitudinal modes have their shift for that direction. The moments make some equivalent directions unlike. Each line is only one of those, and its indices don't say which.", "A negative frequency is an imaginary one.", "Wavevectors q are in the reciprocal axes of the conventional cell.", "The remaining notes are on the crystal's structure and ground state.", "r²SCAN can choose the wrong magnetic order, or give one to a crystal that really has none."], "caution": "Some of these results are doubtful; see the notes after them.", "structure": {"cell": {"a": 9.153, "b": 6.783, "c": 7.443, "beta": 116.29}, "sites": [["Ag", "2a", 0, 0, 0], ["Pd", "2c", 0, 0, 0.5], ["Ti", "4i", 0.493, 0, 0.7641], ["F", "2d", 0, 0.5, 0.5], ["F", "4g", 0, 0.3392, 0], ["F", "4i", 0.2651, 0, 0.6575], ["F", "4i", 0.288, 0, 0.1107], ["F", "8j", 0.0178, 0.2236, 0.3043]], "relaxed_in": "r²SCAN", "starting_structure": "a calculated one from the Open Quantum Materials Database"}, "values": {"has_imaginary_modes": true, "most_imaginary_frequency_cm-1": -25, "most_imaginary_at": "Γ", "highest_frequency_cm-1": 736, "optical_frequencies_at_gamma_cm-1": [-25, 35, 60, 83, 84, 106, 108, 119, 124, 131, 134, 144, 159, 172, 181, 187, 192, 232, 235, 241, 246, 265, 271, 272, 280, 292, 325, 354, 394, 395, 397, 430, 448, 453, 474, 486, 492, 568, 589, 599, 655, 655], "highest_longitudinal_frequency_at_gamma_cm-1": 736, "frequencies_at_zone_boundary_cm-1": {"q = (1, 0, 0)": [-16, 36, 50, 58, 63, 69, 87, 107, 110, 117, 128, 130, 132, 136, 138, 152, 169, 170, 177, 185, 230, 240, 242, 243, 261, 267, 271, 287, 290, 331, 355, 396, 397, 409, 430, 448, 460, 486, 492, 535, 564, 596, 600, 656, 675], "q = (1/2, 1/2, 0)": [20, 44, 53, 63, 72, 90, 92, 103, 112, 114, 119, 128, 130, 134, 139, 157, 158, 166, 172, 197, 204, 231, 244, 247, 259, 269, 282, 294, 296, 320, 351, 391, 396, 409, 426, 446, 475, 486, 487, 542, 567, 582, 617, 648, 702], "q = (1/2, 1/2, 1/2)": [31, 38, 59, 63, 74, 84, 89, 90, 107, 112, 126, 130, 130, 143, 150, 165, 166, 173, 200, 226, 234, 241, 246, 246, 262, 269, 274, 293, 308, 322, 345, 372, 375, 414, 425, 437, 469, 484, 493, 555, 577, 598, 611, 663, 664], "q = (0, 0, 1/2)": [34, 44, 48, 56, 58, 62, 69, 88, 99, 116, 121, 124, 131, 134, 147, 166, 167, 180, 219, 229, 234, 243, 255, 259, 259, 267, 285, 291, 319, 323, 350, 360, 418, 418, 419, 456, 460, 487, 488, 494, 567, 612, 625, 659, 674], "q = (1, 0, 1/2)": [50, 54, 60, 66, 70, 72, 98, 100, 110, 117, 128, 132, 133, 139, 143, 146, 158, 170, 222, 224, 230, 231, 251, 254, 259, 265, 288, 306, 310, 316, 353, 367, 396, 418, 419, 419, 462, 484, 487, 552, 566, 588, 606, 672, 674]}, "dispersion_cm-1": {"(ζ, 0, 0)": {"ζ = 0": [-25, 0, 0, 0, 35, 60, 83, 84, 108, 109, 119, 124, 131, 134, 144, 159, 172, 181, 192, 202, 232, 235, 241, 246, 265, 271, 273, 280, 292, 325, 354, 394, 395, 397, 430, 448, 453, 474, 486, 507, 568, 599, 617, 655, 736], "ζ = 1/2*": [22, 30, 37, 45, 60, 69, 80, 104, 108, 112, 115, 124, 132, 133, 145, 151, 167, 172, 178, 196, 234, 238, 240, 244, 267, 268, 284, 285, 293, 317, 356, 395, 398, 403, 431, 448, 457, 482, 487, 525, 573, 576, 618, 652, 711], "ζ = 1": [-16, 36, 50, 58, 63, 69, 87, 107, 110, 117, 128, 130, 132, 136, 138, 152, 169, 170, 177, 185, 230, 240, 242, 243, 261, 267, 271, 287, 290, 331, 355, 396, 397, 409, 430, 448, 460, 486, 492, 535, 564, 596, 600, 656, 675]}, "(0, ζ, 0)": {"ζ = 0": [-25, 0, 0, 0, 35, 60, 84, 85, 106, 108, 124, 128, 134, 139, 144, 159, 181, 185, 187, 192, 232, 235, 242, 246, 265, 271, 272, 281, 292, 325, 354, 394, 395, 397, 432, 448, 474, 486, 493, 568, 589, 599, 600, 655, 655], "ζ = 1/2*": [21, 44, 48, 60, 65, 87, 102, 106, 110, 111, 114, 129, 130, 140, 147, 150, 154, 171, 180, 189, 206, 232, 245, 250, 256, 264, 268, 291, 295, 330, 351, 391, 400, 405, 428, 445, 471, 485, 488, 566, 581, 592, 613, 649, 665], "ζ = 1": [-16, 36, 50, 58, 63, 69, 87, 107, 110, 117, 128, 130, 132, 136, 138, 152, 169, 170, 177, 185, 230, 240, 242, 243, 261, 267, 271, 287, 290, 331, 355, 396, 397, 409, 430, 448, 460, 486, 492, 535, 564, 596, 600, 656, 675]}, "(0, 0, ζ)": {"ζ = 0": [-25, 0, 0, 0, 43, 61, 83, 84, 107, 108, 119, 124, 131, 144, 159, 165, 172, 182, 192, 211, 235, 241, 246, 257, 265, 271, 280, 289, 292, 325, 394, 395, 397, 404, 430, 453, 474, 483, 486, 497, 568, 599, 624, 655, 675], "ζ = 1/4*": [12, 27, 34, 50, 52, 71, 73, 89, 101, 109, 119, 120, 125, 145, 156, 165, 168, 178, 207, 216, 241, 242, 245, 252, 269, 274, 282, 283, 308, 323, 373, 373, 410, 413, 426, 456, 465, 485, 487, 495, 567, 605, 625, 657, 675], "ζ = 1/2": [34, 44, 48, 56, 58, 62, 69, 88, 99, 116, 121, 124, 131, 134, 147, 166, 167, 180, 219, 229, 234, 243, 255, 259, 259, 267, 285, 291, 319, 323, 350, 360, 418, 418, 419, 456, 460, 487, 488, 494, 567, 612, 625, 659, 674]}}, "density_of_states": {"bin_width_cm-1": 40, "percent_of_modes": [3, 10, 10, 12, 7, 6, 11, 6, 3, 5, 6, 3, 4, 2, 5, 2, 3, 1, 0], "percent_imaginary": 0.1}, "mean_frequency_cm-1": null, "zero_point_energy_meV_per_atom": null, "vibrational_entropy_J_per_K_mol_atoms": null, "isochoric_heat_capacity_J_per_K_mol_atoms": null}, "ground_state": {"method": "r²SCAN", "program": "our DFT code", "energy_above_hull_meV_per_atom": 31, "magnetic_order": "antiferromagnetic"}, "notes_on_the_results": {"notes": ["There are imaginary modes at 2 of the 8 wavevectors that were calculated. The lowest calculated mode is 25i cm⁻¹ at Γ. It has 100% of its kinetic energy on F. F moves furthest. So the crystal would distort at 0 K, unless zero-point motion prevents it. Heat can make such a structure stable, which harmonic phonons can't show.", "The sums over the modes don't count as values, since they need every mode to be real. With every imaginary mode taken as a real one of the same size, the sums over the zone give a mean frequency of 277 cm⁻¹, a zero-point energy of 51.6 meV per atom, and at 298 K an entropy of 26.6 and a heat capacity of 20.8 J/(K·mol of atoms). The lowest gap in the spectrum runs from 331 to 345 cm⁻¹.", "The forces are those of its calculated antiferromagnetic order at 0 K.", "The remaining notes are on the crystal's structure and ground state.", "Without a U, the gap in r²SCAN of a compound with moments on an open d shell can be several times too narrow."]}, "run_times": {"this_property": ["Our DFT code, r²SCAN single point, 226 runs (spin-polarised): from 38 s (30 atoms, 72 k-points) to 2.9 min (60 atoms, 36 k-points) on 16 vCPUs, summing to 6.4 h.", "Our DFT code, PBEsol+U single point, 2 runs (30 atoms, spin-polarised): 13 s (24 k-points) and 41 s (112 k-points) on 16 vCPUs (AMD EPYC).", "Our DFT code, PBEsol+U relaxation (30 atoms, 24 k-points, spin-polarised, 7 steps): 25 s on 16 vCPUs (AMD EPYC).", "Our DFT code, PBEsol+U single point with band energies, 3 runs (30 atoms, 112 k-points, spin-polarised): from 44 s (bands at 30 k-points) to 63 s (bands at 107 k-points) on 16 vCPUs (AMD EPYC), summing to 2.6 min.", "Our DFT code, PBEsol+U DFPT permittivity and Born charges with their ground state (30 atoms, 60 k-points, further k-points of its own for the field's response, spin-polarised): 3.6 min on 16 vCPUs (AMD EPYC).", "phonopy, phonon spectrum and thermal properties from given force constants (15 atoms): 7 s on 4 vCPUs (AMD EPYC).", "phonopy, phonon density of states from given force constants (15 atoms): 4 s on 4 vCPUs (AMD EPYC).", "phonopy, phonon dispersion from given force constants (15 atoms): 2 s on 4 vCPUs (AMD EPYC).", "Together these used 105 vCPU-hours."]}}